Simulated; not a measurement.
{"formula": "Ag3Hf3S8", "space_group": "R-3m", "property": "relaxed structure and formation energy", "method": {"name": "r²SCAN", "program": "dft", "known_error": "On compounds other than oxides and halides in our tests, it missed measured formation enthalpies by 0.06 eV per atom and volumes by 1.6% on average. Its competing phases and elements may have used any of our builds. Put on one zero, their energies agreed within 0.13 meV per atom in nine of ten, but about one magnetic run in fifty ended in another state."}, "notes": ["A learned potential took the relaxation's first steps, and DFT finished it. No distortion of lower symmetry was looked for, except any that an order of spins or orbitals brings, so the crystal may be unstable against one.", "The values with spin–orbit coupling rest on a further run, with no atom moved. All the others leave it out.", "The hull is built from a list of measured and predicted phases of these elements, in the same method. Most of those were relaxed by a learned potential and then loosely by DFT, which in a few left the potential's cell as it was.", "In our tests the cohesive energies of 22 transition metals missed by 0.4 eV per atom on average, and a compound carries its elements' errors in proportion.", "The states at the Fermi level are averaged over about 0.1 eV.", "A label such as Ag1 counts that element's sites, in the structure's order.", "The formation energy is relative to fcc Ag, hcp Hf and orthorhombic S₈.", "Our list of phases has no other structure of this formula, so none was compared."], "caution": "Some of these results are doubtful; see the notes after them.", "structure": {"cell": {"a": 7.521, "c": 18.87}, "sites": [["Ag", "3a", 0, 0, 0], ["Ag", "6c", 0, 0, 0.3774], ["Hf", "9d", 0.5, 0, 0.5], ["S", "6c", 0, 0, 0.2421], ["S", "18h", 0.1553, 0.8447, 0.0917]], "relaxed_in": "r²SCAN", "before_relaxation": {"source": "a calculated one from the Alexandria database", "space_group": "R-3m", "cell": {"a": 7.541, "c": 19.037}, "sites": [["Ag", "3a", 0, 0, 0], ["Ag", "6c", 0, 0, 0.3765], ["Hf", "9d", 0.5, 0, 0.5], ["S", "6c", 0, 0, 0.2417], ["S", "18h", 0.1552, 0.8448, 0.0923]]}}, "values": {"formation_energy_eV_per_atom": -1.17, "energy_above_hull_meV_per_atom": 33, "cohesive_energy_eV_per_atom": 4.84, "band_gap_eV": 0.0, "states_at_fermi_level_per_eV_per_atom": 0.39, "unenhanced_sommerfeld_coefficient_mJ_per_K2_per_mol_of_atoms": 0.91, "density_g_per_cm3": 6.01, "volume_Å3_per_atom": 22.01, "magnetic_order": "none", "formation_energy_with_spin_orbit_eV_per_atom": -1.167, "band_gap_with_spin_orbit_eV": 0.0, "states_at_fermi_level_with_spin_orbit_per_eV_per_atom": 0.39, "dimensions_of_bonding": 3, "is_polar": false, "nearest_neighbours_Å": {"Ag–S": 2.49, "Hf–S": 2.53}, "neighbours": {"Ag1": "6 S at 2.66 Å [AgS₆ octahedron, angles 82 to 98°]", "Ag2": "4 S (3 at 2.49 and 1 at 2.55 Å) [AgS₄ tetrahedron]", "Hf": "6 S (4 at 2.53 and 2 at 2.60 Å) [HfS₆ octahedron, angles 86 to 94°]", "S1": "1 Ag at 2.55 Å and 3 Hf at 2.60 Å", "S2": "2 Ag at 2.49 and 2.66 Å and 2 Hf at 2.53 Å"}, "shortest_distances_of_other_pairs_Å": {"Hf–Hf": 3.76, "Ag–Hf": 3.82}, "lowest_mixture_of_other_formulas": [{"formula": "HfS2", "space_group": "P-3m1", "share_of_atoms": 0.536, "formation_energy_eV_per_atom": -1.804, "structure_is_from": "the Materials Project"}, {"formula": "Ag2S", "space_group": "Cmcm", "share_of_atoms": 0.321, "formation_energy_eV_per_atom": -0.125, "structure_is_from": "the Materials Project"}, {"formula": "HfS3", "space_group": "P2_1/m", "share_of_atoms": 0.143, "formation_energy_eV_per_atom": -1.372, "structure_is_from": "the Materials Project"}], "energy_above_that_mixture_meV_per_atom": 33}, "notes_on_the_results": {"notes": ["In a separate calculation of its elastic constants at 0 K, a strain lowered the structure's energy, so it came out mechanically unstable. These values are for it undistorted.", "Through its 6 S, Ag1 shares edges with 6 Hf, and corners with 6 Ag (Ag–S–Ag 118°). Through its 4 S, Ag2 shares corners with 3 Ag (Ag–S–Ag 118°) and 9 Hf. Through its 6 S, Hf shares edges with 2 Ag and 4 Hf, and corners with 6 Ag.", "No lower state came from starting with parallel spins. The first, coarse run had moments, which died in the relaxation."]}, "run_times": {"relaxation_and_ground_state": ["The learned potential PET-MAD, first guess at the structure, which DFT may not use (14 atoms): 15 s on 4 vCPUs (AMD EPYC).", "r²SCAN single point, 4 runs (14 atoms): from 8 s (5×5×5 k-mesh, light settings) to 21 s (5×5×5 k-mesh, spin-polarised, light settings) on 4 vCPUs (AMD EPYC), summing to 62 s.", "r²SCAN single point (14 atoms, 7×7×7 k-mesh): 8 s on 16 vCPUs (AMD EPYC).", "r²SCAN relaxation, 2 runs (14 atoms, 5×5×5 k-mesh, spin-polarised, 6 steps): 24 s each on 16 vCPUs (AMD EPYC).", "r²SCAN single point with band energies (14 atoms, 196 k-points, bands at 101 k-points): 16 s on 16 vCPUs (AMD EPYC).", "r²SCAN single point with density of states (14 atoms, 4×4×4 k-mesh, 8×8×8 k-mesh for the density of states): 9 s on 16 vCPUs (AMD EPYC).", "r²SCAN+SOC single point with density of states (14 atoms, 4×4×4 k-mesh, 8×8×8 k-mesh for the density of states): 26 s on 16 vCPUs (AMD EPYC).", "Together these used 34 vCPU-minutes."]}}